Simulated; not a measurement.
{"material": "amorphous SiO₂/largely crystalline HfO₂ with an oxide layer of 50% Mg and 50% Sm", "family": "dipole layers between amorphous silica and largely crystalline hafnia", "design": {"dopant": "Mg", "codopant": "Sm", "share": 50}, "added_cations_1e14_per_cm2": {"Mg": 3.63, "Sm": 3.63}, "method": "Learned potentials made this structure. NEP89 quenched the two films, and PET-MAD relaxed them, and then, with every mass set to 25 u, melted the middle of the stack at 5000 K, held it at 3200 K for 4.5 ps, cooled it to 1400 K in 9 ps and then to 100 K, and relaxed it. r²SCAN in our DFT code at 500 eV (PAW, Γ point, dipole correction) then relaxed it for up to 12 steps, towards 0.12 eV/Å. Atoms tagged 0 stayed where the potentials put them, and those tagged 2 moved as one body. The undoped stacks' and crystalline oxides' values were calculated beforehand in our DFT code, with the same PAW files. A threshold shift is the vacuum step of a blank, which is the same stack with a layer of HfO₂, less this stack's. The learned potential is poor for open 4f shells, so it melted Y in place of Sm, and only the DFT relaxation tells the two apart. There Sm is trivalent, with its 4f electrons held in the core, so their levels are left out of the gap.", "check_against_measurements": "This method missed its check: for six elements, differences between mean shifts were 0.32 V off, where 0.25 was allowed and predicting no change gives 0.44. That supports a large change's direction, and not its size. The other quantities are unchecked. No measured shift was compared for Sm.", "limits": "There is no silicon channel, gate metal or fixed charge, and the layer was put at the interface by hand. The potentials have no explicit long-range electrostatics. PET-MAD's energies favour large dipoles more than r²SCAN's do, so it probably exaggerates differences between layers. The slab's free faces can set its gap. The melt's height is fixed by an assumed volume for each oxide, which the added thickness mostly repeats.", "note": "This is one small glass. Its step scatters from glass to glass by 0.6 to 1.2 V, depending on the layer, so only the mean of many is a prediction. A state's shares are as our DFT code divides it among the atoms, and another division would give other shares.", "caution": "Some of these results are doubtful; see the notes after them.", "zero_of_the_shifts": "The blank only adds HfO₂ to HfO₂, which should shift nothing, yet its vacuum step lies 0.26 ± 0.05 V from that of the stack with no layer, for an unknown cause. So the zero of these shifts is unsure by about that much, and those from the blank were mostly more negative than the measured ones.", "threshold_shift_of_all_cells_V": {"mean": -0.436, "standard_error": 0.072, "cells": 128, "mean_from_the_stack_with_no_layer": -0.172}, "r2SCAN": {"vacuum_step_hafnia_less_silica_eV": -0.45, "slab_gap_eV": 4.06, "highest_filled_state_shares": {"O": 0.95, "Si": 0.0, "Hf": 0.05, "Mg": 0.0, "Sm": 0.0}, "lowest_empty_state_shares": {"O": 0.62, "Si": 0.1, "Hf": 0.16, "Mg": 0.06, "Sm": 0.06}, "threshold_shift_V": -1.142, "largest_force_left_eV_per_angstrom": 0.473, "dopants": {"Mg": {"effective_coordination_number": 4.24, "oxygen_bond_angstrom": 1.991, "share_of_its_oxygens_on_Si": 0.44, "share_of_its_oxygens_on_Hf": 0.62}, "Sm": {"effective_coordination_number": 5.53, "oxygen_bond_angstrom": 2.368, "share_of_its_oxygens_on_Si": 0.29, "share_of_its_oxygens_on_Hf": 0.71}}, "Si_O_Si_bridges": 44, "oxygens_on_one_Si": 8, "O_O_bonds": 0}, "structure_from_the_learned_potentials": {"cell_angstrom": [10.5, 10.5, 29.0], "elements": "O O O Si O Si O Si O O O Si Si O Si O Si O O Si O O O Si Si O O O Si Si O Si O Si O Si O Si O Si O O Si O Si O O O O Si O O O O O O O O O O Si O Si O Si O O O O O Si O O O O O Hf O Hf Hf Hf Hf O O O O Hf O O Hf O O Hf O O Hf O O Hf O O O Hf O O O O Hf O Hf Hf O O O Hf O Hf O Hf O Hf O O Hf O O O O O O O O O O Hf Hf O Hf O Hf O O Hf O Mg O O Sm Mg Mg O O O O O Sm Sm O Sm Mg O O", "tags": "000101100101110000010110110111000110101010011011010010101100001101010001111121112211212122222212221121112121221222111212111222212112112122122112111111111111111111", "positions_angstrom": [[5.747, 2.725, 7.793], [1.735, 3.892, 5.824], [0.318, 4.396, 7.971], [6.295, 2.96, 9.309], [6.294, 5.914, 7.653], [4.978, 4.19, 11.874], [1.699, 4.108, 10.162], [0.259, 4.372, 6.344], [9.318, 0.576, 5.563], [8.666, 6.019, 12.493], [5.131, 6.697, 5.557], [7.736, 9.179, 12.549], [0.613, 5.038, 9.399], [0.417, 0.038, 12.483], [8.843, 1.992, 6.223], [10.344, 5.91, 5.94], [7.461, 5.685, 8.755], [9.013, 8.357, 6.203], [1.593, 8.544, 7.927], [5.773, 0.273, 10.891], [6.5, 4.325, 5.602], [5.654, 9.347, 10.009], [8.915, 9.093, 11.441], [5.953, 2.95, 6.204], [1.668, 8.051, 9.449], [8.434, 9.093, 14.018], [3.918, 0.04, 8.79], [9.774, 5.023, 10.347], [9.802, 4.921, 11.969], [4.315, 8.982, 9.144], [9.634, 3.344, 5.733], [9.035, 6.769, 6.405], [1.346, 0.962, 8.595], [2.028, 4.245, 11.749], [4.936, 3.024, 13.036], [6.416, 5.857, 6.024], [0.682, 8.913, 10.354], [2.049, 9.017, 6.444], [6.51, 1.485, 9.999], [10.226, 0.905, 8.626], [7.214, 6.458, 10.166], [4.352, 7.884, 7.896], [3.193, 3.701, 6.553], [1.225, 6.518, 9.405], [7.185, 6.359, 11.764], [0.735, 9.336, 5.587], [3.152, 8.3, 10.062], [9.399, 3.499, 12.57], [9.304, 1.963, 7.792], [5.708, 2.535, 14.491], [8.743, 6.346, 7.977], [9.842, 10.011, 7.899], [1.885, 2.74, 12.324], [4.4, 3.028, 5.64], [6.799, 10.407, 12.134], [3.531, 5.275, 7.034], [5.255, 3.68, 10.361], [4.38, 0.674, 11.573], [7.236, 1.981, 5.888], [2.794, 10.474, 6.552], [9.833, 9.723, 6.299], [7.792, 6.409, 5.449], [10.255, 9.931, 11.134], [7.223, 2.29, 14.293], [3.943, 6.858, 6.66], [9.896, 0.788, 10.235], [7.516, 4.09, 9.072], [0.861, 5.227, 12.402], [2.828, 7.73, 5.846], [3.059, 2.506, 7.675], [2.815, 0.906, 7.904], [4.903, 1.115, 14.743], [1.323, 8.406, 14.47], [2.32, 8.28, 19.807], [3.894, 3.003, 17.835], [2.046, 0.489, 19.492], [0.453, 5.647, 23.12], [6.961, 9.025, 17.19], [5.923, 7.131, 16.911], [0.025, 0.732, 19.571], [2.204, 8.311, 22.015], [7.452, 5.648, 23.12], [9.611, 3.766, 16.049], [8.445, 0.239, 19.331], [7.453, 6.9, 21.537], [1.4, 0.245, 16.331], [9.202, 8.311, 22.018], [5.663, 2.694, 19.89], [7.45, 4.176, 21.732], [5.699, 3.06, 22.022], [0.451, 9.426, 21.733], [9.2, 4.5, 23.547], [7.453, 0.395, 23.126], [7.45, 1.649, 21.545], [9.217, 8.041, 19.952], [0.452, 0.394, 23.127], [5.706, 9.748, 23.548], [2.202, 4.498, 23.55], [0.7, 4.051, 19.039], [1.565, 7.622, 17.409], [7.455, 9.429, 21.729], [5.715, 8.248, 19.831], [8.598, 5.316, 17.055], [9.802, 6.53, 15.605], [5.697, 1.692, 23.499], [0.272, 2.034, 18.093], [2.2, 6.94, 23.488], [0.516, 7.353, 19.266], [5.702, 6.943, 23.49], [3.951, 5.647, 23.118], [1.279, 6.873, 15.61], [3.948, 4.174, 21.73], [9.2, 9.746, 23.551], [9.203, 1.69, 23.499], [0.765, 2.383, 16.18], [9.998, 5.678, 18.464], [3.364, 4.173, 16.235], [2.199, 1.688, 23.501], [7.513, 8.687, 19.124], [5.699, 4.502, 23.544], [3.728, 1.802, 19.386], [1.513, 4.112, 17.173], [5.289, 3.633, 15.603], [2.2, 3.057, 22.025], [0.452, 6.899, 21.535], [3.952, 6.9, 21.535], [2.204, 9.745, 23.546], [6.542, 1.555, 17.64], [9.204, 6.941, 23.492], [2.802, 5.732, 15.18], [1.843, 5.691, 19.478], [0.452, 1.647, 21.543], [10.31, 1.665, 14.498], [4.284, 8.399, 17.024], [9.2, 3.06, 22.024], [2.272, 9.632, 17.911], [3.949, 1.648, 21.543], [5.705, 8.311, 22.016], [7.126, 6.204, 15.611], [3.954, 0.395, 23.126], [3.956, 9.427, 21.732], [9.406, 2.883, 19.927], [7.541, 2.124, 19.266], [0.452, 4.174, 21.733], [0.095, 1.969, 12.522], [3.507, 4.858, 11.945], [6.884, 7.761, 12.508], [3.796, 6.734, 19.327], [5.767, 3.558, 17.618], [8.872, 3.042, 14.448], [0.293, 9.463, 18.58], [2.502, 2.698, 15.142], [2.186, 3.036, 19.958], [7.451, 6.787, 18.184], [4.005, 0.247, 18.14], [3.297, 1.337, 13.267], [10.468, 9.96, 14.715], [6.131, 5.256, 12.272], [5.478, 0.001, 16.659], [8.374, 7.09, 14.425], [7.619, 3.91, 18.075], [4.785, 5.575, 17.593]]}, "structure_after_r2SCAN": {"cell_angstrom": [10.5, 10.5, 29.0], "elements": "O O O Si O Si O Si O O O Si Si O Si O Si O O Si O O O Si Si O O O Si Si O Si O Si O Si O Si O Si O O Si O Si O O O O Si O O O O O O O O O O Si O Si O Si O O O O O Si O O O O O Hf O Hf Hf Hf Hf O O O O Hf O O Hf O O Hf O O Hf O O Hf O O O Hf O O O O Hf O Hf Hf O O O Hf O Hf O Hf O Hf O O Hf O O O O O O O O O O Hf Hf O Hf O Hf O O Hf O Mg O O Sm Mg Mg O O O O O Sm Sm O Sm Mg O O", "tags": "000101100101110000010110110111000110101010011011010010101100001101010001111121112211212122222212221121112121221222111212111222212112112122122112111111111111111111", "positions_angstrom": [[5.747, 2.725, 7.793], [1.735, 3.892, 5.824], [0.318, 4.396, 7.971], [6.234, 3.026, 9.302], [6.294, 5.914, 7.653], [4.991, 4.246, 11.724], [1.76, 4.122, 10.138], [0.259, 4.372, 6.344], [9.318, 0.576, 5.563], [8.689, 6.063, 12.37], [5.131, 6.697, 5.557], [7.725, 9.279, 12.447], [0.635, 5.017, 9.406], [0.247, 0.01, 12.516], [8.843, 1.992, 6.223], [10.344, 5.91, 5.94], [7.461, 5.685, 8.755], [9.013, 8.357, 6.203], [1.593, 8.544, 7.927], [5.668, 0.317, 10.911], [6.5, 4.325, 5.602], [5.649, 9.38, 10.008], [8.855, 9.082, 11.297], [5.953, 2.95, 6.204], [1.664, 8.053, 9.456], [8.473, 9.27, 13.878], [3.918, 0.04, 8.79], [9.779, 4.926, 10.31], [9.738, 4.834, 11.925], [4.32, 8.983, 9.152], [9.634, 3.344, 5.733], [9.035, 6.769, 6.405], [1.346, 0.962, 8.595], [1.986, 4.046, 11.762], [5.432, 2.947, 12.569], [6.416, 5.857, 6.024], [0.712, 8.943, 10.377], [2.049, 9.017, 6.444], [6.352, 1.58, 10.038], [10.226, 0.905, 8.626], [7.241, 6.522, 10.117], [4.352, 7.884, 7.896], [3.193, 3.701, 6.553], [1.17, 6.531, 9.421], [7.164, 6.45, 11.715], [0.735, 9.336, 5.587], [3.156, 8.278, 10.054], [9.172, 3.467, 12.519], [9.304, 1.963, 7.792], [5.787, 2.571, 14.11], [8.743, 6.346, 7.977], [9.842, 10.011, 7.899], [1.702, 2.516, 12.184], [4.4, 3.028, 5.64], [6.8, 10.519, 12.082], [3.531, 5.275, 7.034], [5.159, 3.914, 10.149], [4.274, 0.545, 11.64], [7.236, 1.981, 5.888], [2.794, 10.474, 6.552], [9.833, 9.723, 6.299], [7.792, 6.409, 5.449], [10.21, 9.928, 11.126], [7.252, 1.973, 14.4], [3.943, 6.858, 6.66], [9.879, 0.796, 10.223], [7.516, 4.09, 9.072], [0.799, 5.042, 12.412], [2.828, 7.73, 5.846], [3.059, 2.506, 7.675], [2.815, 0.906, 7.904], [4.812, 1.324, 14.503], [1.964, 9.268, 14.228], [2.764, 8.913, 19.313], [4.298, 3.537, 17.328], [2.491, 1.054, 18.956], [0.948, 6.254, 22.612], [7.825, 9.488, 16.671], [6.528, 7.528, 16.37], [0.477, 1.304, 19.071], [2.699, 8.919, 21.508], [7.946, 6.255, 22.612], [9.92, 4.285, 15.499], [8.952, 0.807, 18.864], [7.948, 7.507, 21.029], [1.951, 0.902, 15.838], [9.697, 8.918, 21.51], [6.112, 3.302, 19.391], [7.945, 4.783, 21.224], [6.194, 3.668, 21.514], [0.946, 10.034, 21.225], [9.695, 5.107, 23.04], [7.948, 1.003, 22.618], [7.945, 2.257, 21.037], [9.781, 8.648, 19.44], [0.947, 1.002, 22.619], [6.201, 10.356, 23.04], [2.697, 5.105, 23.042], [1.228, 4.608, 18.566], [2.246, 8.176, 16.962], [7.95, 10.036, 21.221], [6.217, 8.911, 19.337], [9.098, 5.758, 16.69], [10.459, 7.407, 15.171], [6.192, 2.299, 22.991], [0.726, 2.609, 17.607], [2.695, 7.547, 22.98], [1.05, 7.88, 18.786], [6.197, 7.55, 22.982], [4.446, 6.255, 22.61], [1.96, 7.552, 15.123], [4.443, 4.782, 21.222], [9.695, 10.354, 23.043], [9.698, 2.297, 22.991], [1.089, 2.92, 15.684], [10.487, 6.228, 18.03], [3.74, 4.629, 15.673], [2.694, 2.295, 22.993], [8.045, 9.192, 18.655], [6.194, 5.109, 23.036], [4.229, 2.338, 18.873], [1.905, 4.69, 16.657], [5.587, 3.9, 15.026], [2.695, 3.665, 21.517], [0.946, 7.506, 21.027], [4.447, 7.508, 21.027], [2.699, 10.353, 23.038], [7.026, 2.098, 17.26], [9.699, 7.548, 22.984], [3.354, 6.296, 14.664], [2.348, 6.26, 18.992], [0.946, 2.255, 21.035], [10.293, 1.808, 14.5], [5.025, 8.818, 16.541], [9.695, 3.667, 21.516], [2.757, 10.276, 17.398], [4.444, 2.256, 21.035], [6.2, 8.919, 21.508], [7.764, 6.452, 15.204], [4.449, 1.002, 22.618], [4.451, 10.035, 21.224], [9.898, 3.453, 19.424], [8.004, 2.687, 18.851], [0.947, 4.782, 21.225], [-0.134, 1.91, 12.459], [3.46, 4.646, 12.057], [6.891, 7.857, 12.445], [4.35, 7.369, 18.729], [6.19, 4.043, 17.085], [8.772, 3.1, 14.472], [0.698, 10.088, 17.814], [2.751, 3.255, 14.617], [2.688, 3.586, 19.454], [7.862, 7.24, 17.786], [4.524, 0.752, 17.633], [2.928, 0.9, 13.408], [10.461, 10.111, 15.069], [6.016, 5.431, 12.156], [6.176, 0.44, 16.144], [8.947, 7.327, 13.995], [8.056, 4.422, 17.614], [5.337, 6.019, 16.974]]}, "notes_on_the_results": {"known_limit": "Where our DFT code holds a lanthanide's 4f shell in the core, it uses pslibrary's PAW files with an added f projector. That projector was set by agreement with VASP, so a repeat in VASP isn't wholly independent. "}, "run_times": ["melt and quench of 2 cells with the learned potential PET-MAD, 64 runs (162 atoms): 2,073 to 5,385 s each on 4 vCPUs (AMD EPYC, Intel Xeon).", "r²SCAN relaxation in our DFT code, 128 runs (162 atoms): 126 to 837 s each on 16 vCPUs (AMD EPYC, Intel Xeon).", "HSE06 single point in our DFT code, 4 runs (162 atoms): 454 to 574 s each on 16 vCPUs (AMD EPYC)."]}